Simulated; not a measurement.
{"title": "Diffusion of Al through ε-TaN, by Ta vacancies", "series": ["Al in conducting nitrides, on a metal's site", "Guests in ε-TaN, on the Ta site"], "method": "Plane-wave PAW DFT in our DFT code, in a neutral periodic cell of the ideal crystal, of fixed size, at 0 K, with no zero-point energy or spin–orbit coupling. The learned potential PET-OMat-S 1.0 proposed starting structures, and gives none of the values. r²SCAN relaxed them with quicker settings: a 2×2×2 k-mesh, a smearing of 0.2 eV, coarser grids, larger cores for a host's late metals, and plane waves that fade out around 390 eV. r²SCAN's energies are single points at those structures, on a 5×4×4 mesh (interpolated from a coarser one) with that cutoff at 510 eV and a search for lower electronic and magnetic states, and are extrapolated from a smearing of 0.1 eV to none. PBEsol, RPBE and optB86b-vdW gave single points on the coarse mesh, with spin only where r²SCAN has moments and with those structures stretched to each one's own lattice, and take r²SCAN's correction for the mesh. HSE06 did likewise at r²SCAN's lattice, for r²SCAN's lowest form and highest saddle alone, though a hybrid on so coarse a mesh is unreliable in a conductor. Tantalum has 13 valence electrons.", "search": "The potential found 28 forms and tried 103 paths between them. r²SCAN then made 19 relaxations, screened the saddles that could matter by single points, and made 7 climbing-image elastic bands, from bent starts. No saddle's vibrations were calculated. The search allows one vacancy, within 6.1 Å of the guest, and at most one host atom on a wrong site, so it leaves out clusters of vacancies. This is diffusion through the perfect lattice, while in a real film grain boundaries are often much faster.", "definitions": "The migration barrier is the highest saddle of the lowest path found on which the guest can travel without end, over the defect's lowest form. The pair has to travel as a whole, so the vacancy must also get round the guest, or leave it and come back. A binding energy is positive where the two attract. The activation energies are the highest saddle over the lone guest on its site, with and without the cost of making the vacancy, and hold at low temperature while few guests are paired. But where a vacancy costs less than the binding energy, most guests on these sites are paired in equilibrium, so the one with equilibrium vacancies counts from the pair, and equals the migration barrier. Clusters aren't allowed for. A guest that prefers another sort of site has to pay that difference too. A removed host atom goes to a reservoir at either of two limits. Each is where the host meets that pure element (body-centred cubic Ta; N₂ gas) or, if that comes first, where the other element's vacancies cost nothing. Each method has its own limits, which are named as in r²SCAN. These are outer bounds, which ignore antisites, the host's other compounds and any that the guest would form. A relaxation volume is by how much the defect would swell the crystal at a fixed shape (which the bulk modulus also assumes), and directions are on the conventional cell's three axes.", "known_errors": "Against measurements, the main method's activation energies with equilibrium vacancies, taken at a pure element's chemical potential or midway between the two and not at these records' narrower limits, were 51% off on average (2.25 eV, and at worst 101% too high, for Mo in MoSi₂) for 10 cases in TiC, ZrC, NbC, NiAl, MoSi₂, TiSi₂, CoSi₂ and TiN, and 9 were too high. That misses our mark for the values. The other functionals erred alike. The cell's size and the search's limits explain a part. The rest, which wasn't tested, is probably that real samples are off stoichiometry, and diffuse by clusters of defects or along boundaries. So diffusion in a real film may be many decades faster. The barrier wasn't checked apart from the other terms. In tests, a final mesh 1.6 times as dense moved 9 barriers by 0.01 eV on average (0.4% of their size, and 0.03 eV at most), and 21 vacancies' formation energies by 0.03 eV on average (1.4% of their size, and 0.13 eV at most). Cells of twice the size moved 14 barriers by 0.09 eV on average (3.0% of their size, and 0.39 eV at most), and 12 vacancies' formation energies by 0.07 eV on average (2.3% of their size, and 0.29 eV at most). VASP in our DFT code's place moved 7 barriers by 0.01 eV on average (0.3% of their size, and 0.02 eV at most), and 4 vacancies' formation energies by 0.01 eV on average (0.3% of their size, and 0.02 eV at most). The search can miss a lower path or form. Of 53 routes that a test searched again, twice as hard and with other potentials, 4 ended with a saddle or a resting form over 0.1 eV lower, and 2 with one that much higher, by up to 23% of the barrier. Binding energies are less sure in proportion. The denser mesh moved 7 of them by 0.03 eV on average (9% of their size, and 0.06 eV at most), and the larger cells moved 10 by 0.04 eV (10%, and 0.14 eV at most).", "host": {"name": "ε-TaN", "structure": "the hexagonal ε phase", "space_group": "P-62m (189)", "r²SCAN lattice constants, Å": [5.201, 5.201, 2.909], "r²SCAN bulk modulus, GPa": 324, "supercell": "270 sites, at least 14.55 Å from their images", "formation energy, eV per atom": {"r²SCAN": -1.35, "PBEsol": -1.34, "RPBE": -0.98, "optB86b-vdW": -1.34}, "r²SCAN mean Bader charges, e": {"Ta": 1.72, "N": -1.72}, "r²SCAN chemical potentials, in eV from the pure elements'": {"Ta-rich": {"Ta": 0.0, "N": -2.7}, "N-rich": {"Ta": -2.7, "N": 0.0}}}, "values": {"migration barrier, eV": {"r²SCAN": 3.68, "PBEsol": 3.82, "RPBE": 3.49, "optB86b-vdW": 3.65, "HSE06": 3.84}, "vacancy's formation energy, eV": {"against pure Ta": {"r²SCAN": 2.78, "PBEsol": 2.95, "RPBE": 2.15, "optB86b-vdW": 2.82}, "Ta-rich": {"r²SCAN": 2.78, "PBEsol": 2.95, "RPBE": 2.15, "optB86b-vdW": 2.82}, "N-rich": {"r²SCAN": 0.08, "PBEsol": 0.26, "RPBE": 0.19, "optB86b-vdW": 0.14}}, "activation energy with equilibrium vacancies, eV": {"Ta-rich": {"r²SCAN": 6.83, "PBEsol": 7.13, "RPBE": 5.94, "optB86b-vdW": 6.83}, "N-rich": {"r²SCAN": 4.13, "PBEsol": 4.45, "RPBE": 3.97, "optB86b-vdW": 4.15}}, "binding energy of the lowest pair, eV": {"r²SCAN": -0.37, "PBEsol": -0.36, "RPBE": -0.3, "optB86b-vdW": -0.36}, "activation energy at a fixed concentration of vacancies, eV": {"r²SCAN": 4.05, "PBEsol": 4.19, "RPBE": 3.79, "optB86b-vdW": 4.02}, "the path's highest hop that moves the guest": {"in which": "the guest moves 2.43 Å", "its top over the lowest pair, eV": {"r²SCAN": 0.5, "PBEsol": 0.65, "RPBE": 0.39, "optB86b-vdW": 0.5}}, "directions": "That barrier is for travel within the (0 0 1) plane or any equivalent. A vacancy that goes further than 6.1 Å from the guest wasn't tried, and might open more directions at that barrier.", "migration barrier in all three dimensions (an upper bound), eV": {"r²SCAN": 4.78, "PBEsol": 4.72, "RPBE": 4.55, "optB86b-vdW": 4.64}, "agreement": "r²SCAN, PBEsol, RPBE and optB86b-vdW put the migration barrier from 3.49 to 3.82 eV, a spread of 9% of r²SCAN's value."}, "rates": {"about": "Each is log₁₀ of a rate in s⁻¹, as ν exp(−E/kT) with that functional's energy. ν is 3.4 THz, the frequency in a sine-shaped well of the limiting hop's r²SCAN height, length and mass. That leaves out the entropy and the number of equivalent hops, which can add two or more decades, and an error of 0.1 eV is 0.75 decades at 400 °C.", "one pair's passages over the highest saddle": {"100 °C": {"r²SCAN": -37.2, "PBEsol": -39.1, "RPBE": -34.6, "optB86b-vdW": -36.8}, "400 °C": {"r²SCAN": -15.0, "PBEsol": -16.1, "RPBE": -13.6, "optB86b-vdW": -14.8}, "800 °C": {"r²SCAN": -4.8, "PBEsol": -5.4, "RPBE": -3.8, "optB86b-vdW": -4.6}}}, "the lowest form, in r²SCAN": {"form": "The guest is on a site of Ta, 0.02 Å from its centre. Empty site: Ta (5.9 Å from the guest).", "guest's nearest atoms' distances, Å": {"N": [2.11, 2.11, 2.12, 2.13, 2.13, 2.14]}, "guest's Bader charge, e": 2.51, "guest's Bader volume, Å³": 3.8, "guest's moment, μB": 0.0, "relaxation volume, Å³": -6.9, "atoms around the guest (x y z from it, Å)": "N -0.99 1.19 1.43; N 1.55 0.25 -1.41; N -1.01 1.20 -1.43; N -0.54 -1.49 -1.42; N 1.56 0.25 1.43; N -0.54 -1.50 1.43; Ta 0.00 -0.01 -2.87; Ta 0.01 -0.02 2.88; Ta -2.58 1.46 0.00; Ta 2.58 1.48 0.01; Ta 0.01 -2.99 0.01; Ta 0.00 2.98 1.45; Ta -2.58 -1.52 -1.44; Ta -0.02 3.00 -1.44; Ta -2.58 -1.52 1.45; Ta 2.60 -1.51 -1.43; Ta 2.60 -1.51 1.45"}, "the highest saddle, in r²SCAN": {"on a hop in which": "an atom of Ta moves 2.85 Å", "that atom's nearest atoms' distances, Å": {"N": [1.92, 1.92, 2.47, 2.47]}, "guest's nearest atoms' distances, Å": {"N": [1.91, 1.91, 2.12, 2.12]}, "guest's Bader charge, e": 2.42, "guest's Bader volume, Å³": 4.4, "guest's moment, μB": 0.0, "relaxation volume, Å³": -1.9, "atoms around the guest (x y z from it, Å)": "N -0.79 -0.87 1.50; N -0.79 -0.87 -1.50; N 1.32 0.85 1.42; N 1.32 0.85 -1.42; N -1.28 1.84 1.48; N -1.28 1.85 -1.48; Ta 2.41 -0.90 1.43; Ta 2.41 -0.90 -1.43; Ta -0.25 0.61 2.87; Ta -0.25 0.61 -2.88; Ta 2.34 2.07 0.00; Ta -2.80 -0.91 1.44; Ta -2.80 -0.91 -1.44; N 1.41 -2.61 1.67; N 1.41 -2.61 -1.67; Ta -2.77 2.07 0.00; Ta 0.85 -3.39 0.00"}, "path": {"about": "Energies here are r²SCAN's with the quicker settings, over form A, which is the lowest with the final ones. These hops can be repeated without end, and each round advances the guest by 2.6 Å along [0 1 0] on average.", "forms": {"A": {"energy, eV": 0.0, "form": "The guest is on a site of Ta, 0.02 Å from its centre. Empty site: Ta (5.9 Å from the guest)."}, "B": {"energy, eV": 0.01, "form": "The guest is on a site of Ta, 0.03 Å from its centre. Empty site: Ta (6.0 Å from the guest)."}, "C": {"energy, eV": 0.08, "form": "The guest is on a site of Ta, 0.06 Å from its centre. Empty site: Ta (5.1 Å from the guest)."}, "D": {"energy, eV": 0.15, "form": "The guest is on a site of Ta, 0.32 Å from its centre. Empty site: Ta (2.7 Å from the guest)."}, "E": {"energy, eV": 0.08, "form": "The guest is on a site of Ta, 0.04 Å from its centre. Empty site: Ta (5.2 Å from the guest)."}}, "hops": [{"from": "B", "to": "C", "in which": "an atom of Ta moves 2.83 Å", "top, eV": 3.46}, {"from": "C", "to": "D", "in which": "an atom of Ta moves 2.86 Å", "top, eV": 3.48}, {"from": "D", "to": "D", "in which": "the guest moves 2.43 Å", "top, eV": 0.48}, {"from": "D", "to": "E", "in which": "an atom of Ta moves 2.85 Å", "top, eV": 3.66}, {"from": "E", "to": "B", "in which": "an atom of Ta moves 2.84 Å", "top, eV": 3.45}]}, "run_times": ["r²SCAN relaxation of the perfect supercell, in our DFT code (270 atoms): 568 s on 16 vCPUs (AMD EPYC).", "r²SCAN single points at the full cutoff, on the fine mesh with a search for lower electronic states, and on the coarse mesh, in our DFT code, 3 runs (269 to 270 atoms): 63 to 96 s each on one H200.", "single points in PBEsol, RPBE, optB86b-vdW, in our DFT code, 4 runs (269 to 270 atoms): 1,193 to 9,155 s each on 8 vCPUs (AMD EPYC, Intel Xeon).", "relaxations of a reference crystal or molecule in each functional, in our DFT code, 8 runs (1 to 6 atoms): 5 to 84 s each on 8 vCPUs (AMD EPYC, Intel Xeon).", "a search for forms and paths with the learned potential PET-OMat-S 1.0, which only proposes structures (269 atoms): 3,219 s on 8 vCPUs (AMD EPYC).", "a stretch of the search for the lowest path, which is many r²SCAN relaxations and elastic bands, in our DFT code, 9 runs (269 atoms): 468 to 6,893 s each on 16 vCPUs (AMD EPYC).", "r²SCAN single points at the full cutoff, on the fine mesh with a search for lower electronic states, and on the coarse mesh, in our DFT code, 7 runs (269 atoms): 78 to 95 s each on one H100.", "single points in HSE06, in our DFT code (269 atoms): 232 s on one H100.", "a search for single sites' forms with the learned potential PET-OMat-S 1.0, which only proposes structures, 2 runs (269 to 270 atoms): 416 to 2,452 s each on 4 vCPUs (AMD EPYC, Intel Xeon).", "r²SCAN relaxations of one site, in our DFT code, 2 runs (269 to 270 atoms): 1,405 to 1,953 s each on 8 vCPUs (AMD EPYC)."]}